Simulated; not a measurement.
{"formula": "Mg5CdO6", "space_group": "C2/m", "property": "electronic permittivity and Born charges", "method": {"name": "HSE06 perturbation theory, with the ions held, on the structure from r²SCAN", "program": "dft", "known_error": "In our tests of HSE06 on 19 crystals without moments, the electronic permittivity was typically 2% from the measured one, and at worst 35% too low."}, "notes": ["The indices and the reflectance, at normal incidence, hold well below the gap and above the vibrations, and the polarisability is by Clausius and Mossotti's relation. A single permittivity is a mean over directions, and the single index and the reflectance follow from the mean electronic permittivity. The principal indices are listed lowest first, and the birefringence is their spread.", "Tensors have x along a and y in the plane of a and b, and a Born tensor is that of the atom at its site's listed position, with a row for each direction of the field. An element's sites are numbered in the structure's order.", "The structure's stability wasn't tested in HSE06.", "The remaining notes are on the crystal's structure and ground state.", "The gap in r²SCAN is typically 20 to 30% too narrow, by our tests."], "structure": {"cell": {"a": 5.284, "b": 9.145, "c": 5.275, "beta": 109.63}, "sites": [["Mg", "2a", 0, 0, 0], ["Mg", "4g", 0, 0.3331, 0], ["Mg", "4h", 0, 0.1675, 0.5], ["Cd", "2d", 0, 0.5, 0.5], ["O", "4i", 0.2371, 0, 0.7657], ["O", "8j", 0.2373, 0.1761, 0.2434]], "relaxed_in": "r²SCAN", "starting_structure": "a calculated one from the Alexandria database"}, "values": {"electronic_permittivity": 3.29, "refractive_index": 1.81, "principal_refractive_indices": [1.811, 1.814, 1.816], "birefringence": 0.005, "reflectance_below_the_gap": 0.084, "electronic_polarisability_Å3_per_formula_unit": 12.4, "electronic_permittivity_tensor": [[3.29, 0, 0], [0, 3.3, 0], [0, 0, 3.28]], "born_charges_e": [{"site": "Mg1", "mean": 2.06, "tensor": [[2.09, 0, 0.02], [0, 1.95, 0], [0.01, 0, 2.14]]}, {"site": "Mg2", "mean": 2.07, "tensor": [[1.99, 0, 0], [0, 2.07, 0], [0, 0, 2.16]]}, {"site": "Mg3", "mean": 2.01, "tensor": [[2.07, 0, 0], [0, 2.07, 0], [0, 0, 1.9]]}, {"site": "Cd", "mean": 2.23, "tensor": [[2.24, 0, 0], [0, 2.27, 0], [0.01, 0, 2.17]]}, {"site": "O1", "mean": -2.08, "tensor": [[-2.16, 0, 0.11], [0, -1.99, 0], [0.11, 0, -2.08]]}, {"site": "O2", "mean": -2.08, "tensor": [[-2.03, 0.1, -0.06], [0.06, -2.13, 0.09], [-0.06, 0.1, -2.07]]}]}, "ground_state": {"method": "r²SCAN", "program": "dft", "energy_above_hull_meV_per_atom": 55, "magnetic_order": "none"}, "run_times": {"this_property": ["HSE06 single point (12 atoms, 3×3×3 k-mesh): 16 s on 16 vCPUs (AMD EPYC).", "HSE06 DFPT permittivity and Born charges with their ground state (12 atoms, 3×3×3 k-mesh, 4×4×4 k-mesh for the field's response in a reduced basis, 384-point k-mesh for the sum of the electric susceptibility, 3×3×3 k-mesh for the exact exchange in that response): 13 min on 16 vCPUs (AMD EPYC).", "Together these used 3.6 vCPU-hours."]}}